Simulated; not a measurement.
{"formula": "Cr5Al", "space_group": "Cmmm", "property": "relaxed structure and formation energy", "method": {"name": "r²SCAN", "program": "dft", "known_error": "On alloys and other crystals with few anions or none in our tests, it missed measured formation enthalpies by 0.05 eV per atom and volumes by 1.5% on average. Its competing phases and elements may have used any of our builds. Put on one zero, their energies agreed within 0.13 meV per atom in nine of ten, but about one magnetic run in fifty ended in another state."}, "notes": ["A learned potential took the relaxation's first steps, and DFT finished it. No distortion of lower symmetry was looked for, except any that an order of spins or orbitals brings, so the crystal may be unstable against one.", "The hull is built from a list of measured and predicted phases of these elements, in the same method. Most of those were relaxed by a learned potential and then loosely by DFT, which in a few left the potential's cell as it was.", "In our tests the cohesive energies of 22 transition metals missed by 0.4 eV per atom on average, and a compound carries its elements' errors in proportion.", "A label such as Cr1 counts that element's sites, in the structure's order.", "The formation energy is relative to antiferromagnetic bcc Cr and fcc Al.", "r²SCAN puts the magnetic metals Cr, Fe and Co too low in energy beside many of their compounds, so one that has been made can seem unstable, most of all where that element is among its competing phases. In our tests, the formation energies of CoSb, Co₂P, Zr₂Co, HfCo₂, FeGe, FeSi and Cr₃Si lay about 0.1 to 0.2 eV per atom above measured ones, but those of Pt's alloys with Cr or Fe (CrPt₃, FePt, FePt₃ and Fe₃Pt) lay about as far below.", "Its gap is called direct or indirect in the zone of the magnetic cell, which is twice as large as the crystal's primitive cell and folds its bands.", "r²SCAN can choose the wrong magnetic order, or give one to a crystal that really has none."], "caution": "Some of these results are doubtful; see the notes after them.", "structure": {"cell": {"a": 2.994, "b": 12.637, "c": 4.218}, "sites": [["Cr", "2a", 0, 0, 0], ["Cr", "4i", 0, 0.3359, 0], ["Cr", "4j", 0, 0.1707, 0.5], ["Al", "2c", 0.5, 0, 0.5]], "relaxed_in": "r²SCAN", "before_relaxation": {"source": "a calculated one from the Alexandria database", "space_group": "Cmmm", "cell": {"a": 2.891, "b": 12.099, "c": 4.125}, "sites": [["Cr", "2a", 0, 0, 0], ["Cr", "4i", 0, 0.3387, 0], ["Cr", "4j", 0, 0.1763, 0.5], ["Al", "2c", 0.5, 0, 0.5]]}}, "values": {"formation_energy_eV_per_atom": -0.078, "energy_above_hull_meV_per_atom": 16, "cohesive_energy_eV_per_atom": 3.58, "band_gap_eV": 0.23, "gap_is_direct": false, "least_direct_gap_eV": 0.3, "density_g_per_cm3": 5.97, "volume_Å3_per_atom": 13.3, "magnetic_order": "antiferromagnetic", "kind_of_order_is_decided_in_this_method": true, "net_moment_μB_per_formula_unit": 0.0, "dimensions_of_bonding": 3, "is_polar": false, "nearest_neighbours_Å": {"Cr–Cr": 2.5, "Cr–Al": 2.59}, "neighbours": {"Cr1": "10 Cr (4 at 2.56, 2 at 2.99 and 4 at 3.02 Å) and 4 Al at 2.59 Å", "Cr2": "12 Cr (8 at 2.56 to 2.64 and 4 at 2.97 to 2.99 Å) and 2 Al at 2.96 Å", "Cr3": "12 Cr (6 at 2.50 to 2.59 and 6 at 2.97 to 3.02 Å) and 2 Al at 2.63 Å", "Al": "12 Cr (4 at 2.59, 4 at 2.63 and 4 at 2.96 Å) and 2 Al at 2.99 Å"}, "lowest_mixture_of_other_formulas": [{"formula": "Cr4Al", "space_group": "I4/m", "share_of_atoms": 0.833, "formation_energy_eV_per_atom": -0.113, "structure_is_from": "Alexandria"}, {"formula": "Cr", "share_of_atoms": 0.167}], "energy_above_that_mixture_meV_per_atom": 16}, "notes_on_the_results": {"notes": ["Another structure of this formula, one from Alexandria in space group P4/mmm, lies 14 meV per atom above the crystal.", "Calculated moments can open a gap as narrow as this crystal's in one that is really a metal, as r²SCAN's do in TaSe₂, though a real gap may also be wider."]}, "run_times": {"relaxation_and_ground_state": ["The learned potential PET-OMat, first guess at the structure, which DFT may not use (6 atoms): 11 s on 4 vCPUs (Intel Xeon).", "r²SCAN single point (6 atoms, 120 k-points, spin-polarised): 32 s on 4 vCPUs (Intel Xeon).", "r²SCAN single point, 3 runs (12 atoms, 280 k-points, spin-polarised, light settings): 94 s to 2.0 min each on 16 vCPUs (Intel Xeon), summing to 5.3 min.", "r²SCAN relaxation, 6 runs (spin-polarised): from 6 s (6 atoms, 450 k-points, 3 steps) to 58 s (12 atoms, 252 k-points, 11 steps) on 16 vCPUs, summing to 2.4 min.", "r²SCAN single point, 15 runs: from 8 s (6 atoms, 560 k-points, light settings) to 30 s (6 atoms, 560 k-points, spin-polarised, light settings) on 4 vCPUs (Intel Xeon), summing to 4.9 min.", "r²SCAN single point, 17 runs (12 atoms, spin-polarised, light settings): from 5 s (280 k-points) to 20 s (320 k-points) on 16 vCPUs (Intel Xeon), summing to 3.5 min.", "r²SCAN single point with band energies, 3 runs (12 atoms, 252 k-points, spin-polarised): from 10 s (bands at 49 k-points) to 21 s (bands at 162 k-points) on 16 vCPUs (Intel Xeon), summing to 43 s.", "Together these used 3.6 vCPU-hours."]}}